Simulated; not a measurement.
{"conductor": "Ir (fcc)", "boundary": "Σ65 (810)[001] symmetric tilt boundary", "disorientation_deg": 14.2, "series": ["The resistance of grain boundaries in Ir (fcc): symmetric tilt about [001]", "The resistance of the Σ65 (810)[001] symmetric tilt boundary in cubic conductors"], "method": "Landauer transmission at zero bias between two semi-infinite perfect crystals, from plane-wave PAW DFT in our DFT code, in r²SCAN, PBEsol, LAK (the meta-GGA of Lebeda, Aschebrock and Kümmel) and PBEsol+SOC (with spin–orbit coupling), all on one structure. The junction's potential comes from a slab of 205 atoms, with about 15 Å or more of each crystal, k-points that span 38 Å or more, a Gaussian smearing of 0.1 eV and no search for lower electronic states. Each crystal's potential comes from a bulk run of its own. The plane waves fade out smoothly around 570 eV in r²SCAN, 330 eV in PBEsol, 570 eV in LAK and 330 eV in PBEsol+SOC. The conductance per area, G, is averaged over the electrons' energies at 300 K, with the atoms at rest, and is summed over 255 inequivalent k-points in r²SCAN, which the program refined. With G₁ and G₂ the perfect crystals' ballistic conductances, the specific resistance is 1/G − (1/G₁ + 1/G₂)/2, a formula that takes the arriving electrons' directions to be randomised. 1 fΩ m² is 10⁻¹⁵ Ω m². In r²SCAN, PBEsol, LAK and PBEsol+SOC we left out the program's second self-consistent run, at 300 K and on refined k-points.", "structure_found_by": "The clean boundary is flat, ordered and at 0 K. 457 trials on interatomic potentials, ranked by the learned potential PET-MAD, proposed its forms. r²SCAN relaxed the best in a periodic bicrystal, whose boundaries are about 13 Å apart, and this is the lowest that ended soundly, or the simplest that ties with it. It was then set between two perfect crystals at r²SCAN's lattice, which were held at the offset of that bicrystal's grains, and r²SCAN relaxed the 19 Å between them again, in a slab with about 7 Å or more of each.", "tests": "On 15 ordered grain boundaries in 11 conductors, 25 Å of each crystal in the slab changed the resistance by at most 0.5%. Relaxing a region about 10 Å thicker around each of those boundaries changed its resistance by at most 2%. As a second code, SIESTA with TBtrans repeated 200 of our smaller ordered boundaries in PBEsol, on the same structures and by the same formula. Of those, 95 had a guest, and 183 were drawn at random. It gave no result on 2 more. Our DFT code's whole resistance differed from SIESTA's by a median 1.3%, and by at most 20%.", "lab_check": "This method missed its lab check. As a share of what measured polycrystals show for each boundary crossed, which is itself uncertain by up to twofold, the median resistance of clean coincidence boundaries was about 90% in Al, 20% in Cu and 20% in Ni. Against less certain measurements it was about 50% in Au and 80% in Mo. Aluminium's coherent twin resisted 9 times as much as in its one measurement, in each of two programs. Earlier studies by this method missed too, as real boundaries in bulk metals resisted more than the calculated ones.", "doubts": ["Some of these results are doubtful; see the notes after them."], "results": {"r²SCAN": {"specific_resistance_fOhm_m2": 0.415, "conductance_per_fOhm_m2": 1.102, "perfect_crystal's_ballistic_conductance_per_fOhm_m2": 2.03, "percent_of_channels_reflected": 45.7, "program's_estimate_of_the_k_sum's_error_in_the_conductance_percent": 0.9}, "PBEsol": {"specific_resistance_fOhm_m2": 0.409, "conductance_per_fOhm_m2": 1.114, "perfect_crystal's_ballistic_conductance_per_fOhm_m2": 2.05, "percent_of_channels_reflected": 45.6, "program's_estimate_of_the_k_sum's_error_in_the_conductance_percent": 0.8}, "LAK": {"specific_resistance_fOhm_m2": 0.433, "conductance_per_fOhm_m2": 1.071, "perfect_crystal's_ballistic_conductance_per_fOhm_m2": 2.0, "percent_of_channels_reflected": 46.4, "program's_estimate_of_the_k_sum's_error_in_the_conductance_percent": 0.9}, "PBEsol+SOC": {"specific_resistance_fOhm_m2": 0.443, "conductance_per_fOhm_m2": 1.039, "perfect_crystal's_ballistic_conductance_per_fOhm_m2": 1.93, "percent_of_channels_reflected": 46.1, "program's_estimate_of_the_k_sum's_error_in_the_conductance_percent": 0.9}}, "range_across_methods_as_percent_of_their_mean": 8.1, "resistivity_that_one_such_boundary_across_a_line_every_10_nm_would_add_uOhm_cm": {"r²SCAN": 4.15, "PBEsol": 4.09, "LAK": 4.33, "PBEsol+SOC": 4.43}, "copper_calculated_likewise": {"boundary": "Σ65 (810)[001] symmetric tilt boundary", "specific_resistance_fOhm_m2": {"r²SCAN": 0.0782, "PBEsol": 0.0771, "LAK": 0.081}, "this_boundary's_over_that": {"r²SCAN": 5.3, "PBEsol": 5.3, "LAK": 5.3}}, "the_boundary": {"about": "In r²SCAN, for the clean boundary in the periodic bicrystal. A bond joins atoms within 3.28 Å. An atom is disturbed if its neighbours lie, as a root mean square, over a tenth of the shortest bond from their places in either grain.", "lattice_constants_A": [3.845, 3.845, 3.845], "energy_J_m2": 1.885, "excess_volume_A3_per_A2": 0.35, "repeat's_area_A2": 59.6, "the_boundary's_plane_is": "no mirror or glide plane", "disturbed_atoms_per_nm2": 26.8, "net_bonds_missing_per_nm2": 21.8, "shortest_distances_A": {"bicrystal": {"Ir–Ir": 2.31}, "bulk": {"Ir–Ir": 2.72}}}, "its_electrons": {"method": "r²SCAN", "percent_reflected_at_0.15_eV_below_the_Fermi_level_at_it_and_0.15_eV_above": [46, 46, 45], "least_and_most_Bader_charge_e": {"between_the_crystals": {"Ir": [-0.04, 0.05]}, "in_the_lower_crystal": {"Ir": 0.0}}}, "structure": {"repeat_in_the_plane_A": [[3.845, 0.0, 0.0], [-1.9225, 15.4996, 0.0]], "lower_crystal": {"fills_the_heights_below_A": 3.309, "vectors_A": [[-3.845, 0.0, 0.0], [-1.9225, -15.4996, 0.0], [-1.9225, -1.9076, 0.2385]], "atoms_A": [["Ir", 0.0, 8.687, 6.529]]}, "atoms_between_A": [["Ir", 1.922, 2.493, 3.439], ["Ir", 0.0, 0.585, 3.673], ["Ir", 0.0, 14.176, 3.911], ["Ir", 1.922, 12.265, 4.14], ["Ir", 0.0, 10.345, 4.38], ["Ir", 1.922, 8.433, 4.619], ["Ir", 0.0, 6.532, 4.859], ["Ir", 1.922, 4.636, 5.117], ["Ir", 0.0, 2.731, 5.348], ["Ir", 1.922, 0.824, 5.568], ["Ir", 1.922, 14.42, 5.805], ["Ir", 0.0, 12.492, 6.045], ["Ir", 1.922, 10.581, 6.271], ["Ir", 0.0, 8.663, 6.517], ["Ir", 1.922, 6.763, 6.805], ["Ir", 0.0, 4.871, 7.03], ["Ir", 1.922, 2.968, 7.259], ["Ir", 0.0, 1.078, 7.489], ["Ir", 0.0, 14.66, 7.69], ["Ir", 1.922, 12.745, 7.937], ["Ir", 0.0, 10.815, 8.159], ["Ir", 1.922, 8.894, 8.413], ["Ir", 0.0, 6.988, 8.738], ["Ir", 1.922, 5.103, 8.981], ["Ir", 0.0, 3.259, 9.19], ["Ir", 1.922, 1.334, 9.376], ["Ir", 1.922, 14.878, 9.577], ["Ir", 0.0, 12.975, 9.846], ["Ir", 1.922, 11.075, 10.063], ["Ir", 0.0, 9.139, 10.296], ["Ir", 1.922, 7.201, 10.623], ["Ir", 0.0, 5.402, 11.056], ["Ir", 1.922, 3.497, 11.161], ["Ir", 0.0, 1.575, 11.227], ["Ir", 0.0, 15.113, 11.407], ["Ir", 1.922, 13.142, 11.767], ["Ir", 0.0, 11.273, 11.886], ["Ir", 1.922, 9.32, 11.98], ["Ir", 1.922, 5.642, 13.026], ["Ir", 0.0, 3.633, 13.132], ["Ir", 1.922, 15.337, 13.142], ["Ir", 1.922, 1.673, 13.14], ["Ir", 0.0, 7.55, 13.669], ["Ir", 1.922, 9.451, 14.289], ["Ir", 0.0, 11.339, 14.398], ["Ir", 1.922, 13.18, 14.528], ["Ir", 0.0, 15.134, 14.884], ["Ir", 0.0, 1.594, 15.043], ["Ir", 1.922, 3.498, 15.121], ["Ir", 0.0, 5.386, 15.247], ["Ir", 1.922, 7.233, 15.578], ["Ir", 0.0, 9.176, 15.971], ["Ir", 1.922, 11.126, 16.241], ["Ir", 0.0, 13.008, 16.45], ["Ir", 1.922, 14.915, 16.716], ["Ir", 1.922, 1.365, 16.908], ["Ir", 0.0, 3.286, 17.086], ["Ir", 1.922, 5.149, 17.275], ["Ir", 0.0, 7.027, 17.542], ["Ir", 1.922, 8.915, 17.86], ["Ir", 0.0, 10.839, 18.119], ["Ir", 1.922, 12.782, 18.362], ["Ir", 0.0, 14.697, 18.6], ["Ir", 0.0, 1.101, 18.808], ["Ir", 1.922, 3.005, 19.012], ["Ir", 0.0, 4.909, 19.236], ["Ir", 1.922, 6.795, 19.489], ["Ir", 0.0, 8.692, 19.759], ["Ir", 1.922, 10.606, 19.998], ["Ir", 0.0, 12.53, 20.245], ["Ir", 1.922, 14.447, 20.486], ["Ir", 1.922, 0.86, 20.714], ["Ir", 0.0, 2.767, 20.937], ["Ir", 1.922, 4.668, 21.167], ["Ir", 0.0, 6.564, 21.414], ["Ir", 1.922, 8.469, 21.658], ["Ir", 0.0, 10.379, 21.894], ["Ir", 1.922, 12.292, 22.135], ["Ir", 0.0, 14.207, 22.376]], "upper_crystal": {"fills_the_heights_above_A": 22.495, "vectors_A": [[3.845, 0.0, 0.0], [1.9225, 15.4996, 0.0], [1.9225, 1.9076, 0.2385]], "atoms_A": [["Ir", 1.922, 6.813, 19.514]]}}, "notes_on_the_results": {"doubts": ["In the transmission's longer slab r²SCAN leaves a force of 0.14 eV/Å on a relaxed atom."]}, "run_times": ["r²SCAN relaxation between two leads, in our DFT code (137 atoms): 626 s on 32 vCPUs (Intel Xeon).", "r²SCAN transmission in our DFT code (205 atoms): 4,086 s on 32 vCPUs (AMD EPYC).", "PBEsol transmission in our DFT code (205 atoms): 4,576 s on 32 vCPUs (Intel Xeon).", "LAK transmission in our DFT code (205 atoms): 3,416 s on 32 vCPUs (AMD EPYC).", "PBEsol+SOC transmission in our DFT code (205 atoms): 2,462 s on one H100."]}